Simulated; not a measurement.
{"formula": "La3Mg2Rh3", "space_group": "P6_3/mcm", "property": "electric field gradients and quadrupole couplings", "method": {"name": "r²SCAN", "program": "dft", "known_error": "These runs use the DFT code's usual PAW data, as the ground state did."}, "notes": ["The gradients are for atoms at rest. Vzz is the tensor's principal value of largest size. A coupling is the size of eQVzz/h, for the isotope's tabulated quadrupole moment Q (Stone, IAEA, INDC(NDS)-0833, 2021).", "The gradients are those of the magnetic state, whose order, uneven filling of the orbitals or slight distortion can give a site a gradient or an asymmetry that the structure's symmetry forbids. Where it makes a site's atoms differ, the largest is given. An NQR line leaves out the hyperfine field of that order, which would split it."], "caution": "Some of these results are doubtful; see the notes after them.", "structure": {"cell": {"a": 8.382, "c": 5.963}, "sites": [["La", "6g", 0.27, 0, 0.25], ["Mg", "4d", "1/3", "2/3", 0], ["Rh", "6g", 0.6035, 0, 0.25]], "relaxed_in": "r²SCAN", "starting_structure": "a calculated one from the Alexandria database"}, "values": {"sites": {"La": {"Vzz_1e21_V_per_m2": 6.16, "asymmetry": 0.27, "Vzz_axis": "at right angles to c (towards a neighbouring Rh)", "isotope": "139La", "quadrupole_coupling_size_MHz": 30.7, "highest_NQR_line_MHz": 6.53}, "Mg": {"Vzz_1e21_V_per_m2": 0.15, "asymmetry": 0.0, "isotope": "25Mg", "quadrupole_coupling_size_MHz": 0.705, "highest_NQR_line_MHz": 0.212}, "Rh": {"Vzz_1e21_V_per_m2": 11.2, "asymmetry": 0.24}}}, "ground_state": {"method": "r²SCAN", "program": "dft", "energy_above_hull_meV_per_atom": 69, "magnetic_order": "ferromagnetic", "kind_of_order_is_decided_in_this_method": false}, "notes_on_the_results": {"notes": ["At Mg and Rh, a coarser mesh of k-points may change the gradient by up to a quarter, or by 0.04 × 10²¹ V/m² where it is small.", "The remaining notes are on the crystal's structure and ground state.", "The magnetic order is undecided, since a rougher run with opposed spins, which are slight within the atomic spheres, ended near or below parallel spins and wasn't followed up. DFT often gives a metal weak moments that the real one lacks, so this one's may not be real."]}, "run_times": {"this_property": ["r²SCAN single point with electric field gradients (16 atoms, 704 k-points, spin-polarised): 60 s on 16 vCPUs (Intel Xeon).", "r²SCAN single point with electric field gradients on a coarser k-mesh as a check (16 atoms, 324 k-points, spin-polarised): 4.4 min on 4 vCPUs (Intel Xeon).", "Together these used 33 vCPU-minutes."]}}